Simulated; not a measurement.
{"formula": "Sr3SnSe4", "space_group": "P4/mmm", "property": "refractive index and optical absorption", "method": {"name": "r²SCAN+rVV10 by independent particles, moved to HSE06's gap, without excitons, local fields, phonons or spin–orbit coupling", "program": "dft", "known_error": "In our tests on 54 crystals with direct gaps over 1.2 eV, it missed the refractive index measured below the gap by 3% on average, while Abbe numbers were about a quarter too high, and absorption near the edge was often only half the measured."}, "notes": ["The onsets share the error of HSE06's gap. In our tests on 150 semiconductors to which it gave 1 to 4 eV, HSE06 missed the measured gap by 0.3 eV on average, and was up to about 1 eV too narrow in ionic ones."], "caution": "Some of these results are doubtful; see the notes after them.", "structure": {"cell": {"a": 4.371, "c": 12.399}, "sites": [["Sr", "1a", 0, 0, 0], ["Sr", "2h", 0.5, 0.5, 0.2531], ["Sn", "1b", 0, 0, 0.5], ["Se", "1c", 0.5, 0.5, 0], ["Se", "1d", 0.5, 0.5, 0.5], ["Se", "2g", 0, 0, 0.2532]], "relaxed_in": "r²SCAN+rVV10", "starting_structure": "a calculated one, made by putting other elements into a structure from the Materials Project or the Crystallography Open Database and relaxing it with the learned potential PET-OMat"}, "values": {"refractive_index_at_long_wavelengths": 2.92, "electronic_permittivity": 8.51, "refractive_index_at_589_nm": 3.44, "refractive_index_at_589_nm_by_polarisation": {"across c": 3.77, "along c": 2.78}, "birefringence_at_long_wavelengths": 0.541, "birefringence_at_589_nm": 0.992, "abbe_number": null, "onset_of_direct_absorption_at_1_per_μm_eV": 1.02, "onset_above_band_gap_eV": 0.02, "onset_of_direct_absorption_at_10_per_μm_eV": 1.84, "direct_absorption_at_589_nm_per_μm": 22, "efficiency_of_an_ideal_solar_cell_0.5_μm_thick_by_direct_absorption_percent": 30.4}, "ground_state": {"method": "r²SCAN+rVV10", "program": "dft", "energy_above_hull_meV_per_atom": 23, "magnetic_order": "none"}, "notes_on_the_results": {"notes": ["Every transition is moved up by 0.23 eV, which makes the least direct gap 1.02 eV, as in HSE06. The band gap in HSE06 is 1.00 eV, and without phonons nothing is absorbed between the two.", "The transition across r²SCAN+rVV10's least direct gap, at X, is allowed: its Kane energy 2|p|²/m is 2.39 eV, as a mean over polarisations (3.6 across c and 0.00 along c).", "Some polarisation reaches 1 per μm at 1.02 eV, and at 2.63 eV all of them do, a spread of 1.61 eV. By axis, it is first reached at 1.02 eV across c and 2.63 eV along c.", "Up to 8 eV, the mean ε₂, smoothed by 0.1 eV, has peaks of 10 at 2.3 eV, 9.3 at 4.5 eV and 6.3 at 7.5 eV.", "Light of 589 nm lies above the direct gap, so the index there is the real part of a complex one, which we haven't tested and which can change fast with the wavelength. The mean index doesn't rise from 656 nm to 486, where it is 3.59 and 2.03, so it has no Abbe number.", "Sunlight (AM1.5G) offers 48.3 mA/cm² above the band gap of 1.00 eV, of which a film 500 nm thick on a mirror, with no reflection at its front, absorbs 46.6. With only the radiative loss of a perfect absorber with that gap, a film's efficiency would be 30.4%.", "Spin–orbit coupling, which is left out, narrows the least direct gap by 0.06 eV, and may move the onsets by as much.", "The remaining notes are on the crystal's structure and ground state.", "At its size, the gap in r²SCAN+rVV10 is typically 20 to 40% too narrow, by our tests, and can be under half the real one."]}, "run_times": {"this_property": ["HSE06 single point with band energies (8 atoms, 72 k-points, bands at 2 k-points): 18 s on 16 vCPUs (AMD EPYC).", "r²SCAN+rVV10 single point with independent-particle optics (8 atoms, 128 k-points, 112 bands, k·p interpolation between the k-points): 56 s on 4 vCPUs (AMD EPYC).", "r²SCAN+rVV10 single point with independent-particle optics (8 atoms, 128 k-points, 1 k-point for the optics, 29 empty bands): 19 s on 4 vCPUs (AMD EPYC).", "Together these used 9.8 vCPU-minutes."]}}